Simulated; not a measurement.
{"formula": "Li4GaRh3O8", "space_group": "R-3m", "property": "electric field gradients and quadrupole couplings", "method": {"name": "r²SCAN", "program": "dft", "known_error": "In our tests on 74 crystals, 83 quadrupole couplings of various elements lay typically 10% from the measured ones, and within 25% four times in five, though small ones can be far off."}, "notes": ["The gradients are for atoms at rest. Vzz is the tensor's principal value of largest size. A coupling is the size of eQVzz/h, for the isotope's tabulated quadrupole moment Q (Stone, IAEA, INDC(NDS)-0833, 2021). A site's number counts its element's sites in the structure's order.", "The remaining notes are on the crystal's structure and ground state.", "In our tests on compounds of Rh, Ir, Pd, Pt or Au with oxygen or a halogen, the gap in r²SCAN was typically 30 to 50% narrower than HSE06's, which may itself be too wide."], "values": {"sites": {"Li1": {"Vzz_1e21_V_per_m2": 0.052, "asymmetry": 0.0, "isotope": "7Li", "quadrupole_coupling_size_MHz": 0.05, "highest_NQR_line_MHz": 0.025}, "Li2": {"Vzz_1e21_V_per_m2": 0.073, "asymmetry": 0.2, "isotope": "7Li", "quadrupole_coupling_size_MHz": 0.071, "highest_NQR_line_MHz": 0.036}, "Ga": {"Vzz_1e21_V_per_m2": 2.18, "asymmetry": 0.0, "Vzz_axis": "along c", "isotope": "69Ga", "quadrupole_coupling_size_MHz": 9.0, "highest_NQR_line_MHz": 4.5}, "Rh": {"Vzz_1e21_V_per_m2": -1.69, "asymmetry": 0.19}, "O1": {"Vzz_1e21_V_per_m2": -3.17, "asymmetry": 0.0, "isotope": "17O", "quadrupole_coupling_size_MHz": 1.96, "highest_NQR_line_MHz": 0.588}, "O2": {"Vzz_1e21_V_per_m2": -4.91, "asymmetry": 0.3, "isotope": "17O", "quadrupole_coupling_size_MHz": 3.04, "highest_NQR_line_MHz": 0.896}}}, "structure": {"cell": {"a": 6.01, "c": 14.204}, "sites": [["Li", "3a", 0, 0, 0], ["Li", "9e", 0.5, 0, 0], ["Ga", "3b", 0, 0, 0.5], ["Rh", "9d", 0.5, 0, 0.5], ["O", "6c", 0, 0, 0.2433], ["O", "18h", 0.1621, 0.8379, 0.5761]], "relaxed_in": "r²SCAN", "starting_structure": "a calculated one from the Alexandria database"}, "ground_state": {"method": "r²SCAN", "program": "dft", "energy_above_hull_meV_per_atom": 2, "magnetic_order": "none"}, "notes_on_the_results": {"notes": ["By Löwdin's projections, Ga's p orbital along the axis of Vzz holds 0.45 electrons, and the two across it 0.46 each on average. These counts move charge from anions to cations, so they compare only between sites with like neighbours, and to about 0.03 electron. In our tests an imbalance of under 0.2 electron followed the gradient poorly."]}, "run_times": {"this_property": ["r²SCAN single point with electric field gradients (16 atoms, 7×7×7 k-mesh): 13 s on 4 vCPUs (Intel Xeon).", "r²SCAN single point (16 atoms, 7×7×7 k-mesh): 26 s on 4 vCPUs (Intel Xeon).", "Together these used 2.6 vCPU-minutes."]}}